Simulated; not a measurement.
{"formula": "V5W2Fe", "space_group": "I4/mmm", "property": "magnetic moments under pressure", "method": {"name": "r²SCAN, from cells of slightly less and more volume with the shape and atoms relaxed, at 0 K", "program": "dft", "known_error": "In our tests of r²SCAN on three strongly magnetic metals, the net moment's fall with pressure was within 12% of the measured one in two of them, but three times too small in YFe₂, and in 29 crystals whose d ln m/d ln V was 1 or more, another meta-GGA found no magnetic order in half, and typically differed by a factor of two in the rest."}, "notes": ["The values leave out spin–orbit coupling.", "The remaining notes are on the crystal's structure and ground state.", "r²SCAN puts the magnetic metals Cr, Fe and Co too low in energy beside many of their compounds, so one that has been made can seem unstable, most of all where that element is among its competing phases.", "r²SCAN can give a metal moments that are too large, or that the real one lacks, and can choose the wrong order."], "values": {"log_moment_slope_with_log_volume": 5.14, "hydrostatic_bulk_modulus_GPa": 176}, "structure": {"cell": {"a": 4.271, "c": 12.04}, "sites": [["V", "2a", 0, 0, 0], ["V", "8g", 0, 0.5, 0.1224], ["W", "4e", 0, 0, 0.2478], ["Fe", "2b", 0, 0, 0.5]], "relaxed_in": "r²SCAN", "starting_structure": "a calculated one from the Alexandria database"}, "ground_state": {"method": "r²SCAN", "program": "dft", "energy_above_hull_meV_per_atom": 37, "magnetic_order": "antiferromagnetic"}, "notes_on_the_results": {"notes": ["With 2% less and more volume (steps of 0.02 in ln V), and the shape and atoms relaxed, in the same magnetic order, the pressure changes by +3.65 and −3.38 GPa, which is a bulk modulus of 176 GPa. Each 1% of volume changes a by 0.34% and c by 0.32%.", "The integral of the spin density's size, which is 0.86 μB per atom, changes by −11.00% when squeezed and by +9.57% when stretched, so d ln m/d ln V is 5.14."]}, "run_times": {"this_property": ["r²SCAN relaxation in a fixed cell, 5 runs (16 atoms, 384 k-points, spin-polarised): from 23 s (2 steps) to 43 s (3 steps) on 16 vCPUs (Intel Xeon), summing to 3.2 min."]}}